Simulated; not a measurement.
{"formula": "MnNi3Ga2", "space_group": "P-3m1", "property": "magnetic ground state among collinear orders", "method": {"name": "r²SCAN", "program": "dft", "known_error": "On metals of V to Ni other than oxides and halides in our tests, it told rightly whether a magnet has a net moment or is an antiferromagnet in 82 of 96, made strong magnets' net moments 14% too large on average, and gave moments to 13 of 22 that have no magnetic order. Its competing phases and elements may have used any of our builds. Put on one zero, their energies agreed within 0.13 meV per atom in nine of ten, but about one magnetic run in fifty ended in another state."}, "notes": ["The moments are spins alone, and a site's is that within a sphere whose radius is about 0.4 of its atom's shortest bond.", "A label such as Ni2 counts that element's sites, in the structure's order.", "Plain r²SCAN's moments in the antiferromagnetic metals that we tested were about right where the measured ones are large, but 1 to 2 μB too high where those are about 2 μB or less. Plain r²SCAN also gives moments, small or large, to many metals that have no magnetic order."], "caution": "Some of these results are doubtful; see the notes after them.", "structure": {"cell": {"a": 4.061, "c": 5.04}, "sites": [["Mn", "1a", 0, 0, 0], ["Ni", "1b", 0, 0, 0.5], ["Ni", "2d", "1/3", "2/3", 0.1787], ["Ga", "2d", "1/3", "2/3", 0.6813]], "relaxed_in": "r²SCAN", "starting_structure": "a calculated one from the Alexandria database"}, "values": {"magnetic_order": "antiferromagnetic", "kind_of_order_is_decided_in_this_method": true, "net_moment_μB_per_formula_unit": 0.0, "site_moments_μB": {"Mn": [3.67, -3.67], "Ni2": [0.45, -0.45]}, "list_of_orders": [{"order": "parallel spins", "energy_meV_per_magnetic_atom": 0}, {"order": "the ground state's order (spins opposed in none of the Mn–Mn pairs at 4.07 Å, all at 5.03 Å and none at 7.05 Å)", "energy_meV_per_magnetic_atom": 4.2}, {"order": "spins opposed in 1/3 of the Mn–Mn pairs at 4.07 Å, none at 5.03 Å and 2/3 at 7.05 Å", "energy_meV_per_magnetic_atom": 13.3}, {"order": "spins opposed in 2/3 of the Mn–Mn pairs at 4.07 Å, none at 5.03 Å and 1/3 at 7.05 Å", "energy_meV_per_magnetic_atom": 20}]}, "ground_state": {"method": "r²SCAN", "program": "dft", "energy_above_hull_meV_per_atom": 21}, "notes_on_the_results": {"notes": ["By their coarse meshes of k-points, the list's energies can be several meV off.", "In a separate calculation of its elastic constants at 0 K, a strain lowered the structure's energy, so it came out mechanically unstable. These values are for it undistorted.", "Spins are parallel out to 4.06 Å, and opposed in all of the Mn–Mn pairs at 5.04 Å and in all at 6.47 Å. The spins form alternating (001) layers, 5.0 Å apart.", "This is the lowest state found from eight collinear starts. The list's distances and energies, per Mn, are from rougher runs with fewer k-points, on the structure relaxed from parallel spins. With the two compared states relaxed and with the full k-points, this state lies 9.1 meV per Mn below parallel spins. The list leaves out further states, from +24 up.", "This order ends lower than in the list, after a relaxation that shifts atoms by up to 0.05 Å."]}}